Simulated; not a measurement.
{"subject": "Segregation of B as an interstitial to the metastable form of the coincidence interface of C54 TiSi2(001) with N-terminated wurtzite AlN(000-1)", "series": ["Guests as interstitials at the metastable form of the coincidence interface of C54 TiSi2(001) with N-terminated wurtzite AlN(000-1), in which the guest changes", "B as an interstitial at the interfaces of TiSi2 (C54), in which the other material or the faces that meet changes"], "method": "Plane-wave PAW r²SCAN, at a cutoff of 510 eV, with no spin–orbit coupling, zero-point energy or entropy. The periodic cell has 153 sites and one guest for every 0.79 nm² of the interface, 9.5 Å from its images. Its size is fixed, and its second interface, whose atoms are held, is 14.9 Å away across the TiSi2. The learned potential PET-MAD proposed forms at the interface from 66 starts. r²SCAN relaxed 6 of those forms, mostly the likeliest to be lowest. The perfect crystal, in a cell of 96 sites, was searched likewise. Throughout, the perfect crystal included, the guest is an added atom. It may prefer another sort of site, which isn't compared here. A guest beside a vacancy wasn't tried, and a large one may lie lower there. Nor was it tried on the sites of the AlN or inside that, where it may lie lower. Relaxations ran to 0.015 eV/Å, looser than the program's default, on 6 k-points with a Gaussian smearing of 0.25 eV. Each energy is a single point on 31 k-points, at a smearing of 0.15 eV, with a search for lower electronic states, extrapolated to no smearing. In those the program solves a few k-points and interpolates to the rest, which isn't its default, and the search's trials take a coarser mesh. The other cells' meshes are about as dense. The other methods are such single points on r²SCAN's lowest structures, scaled to their own volume of TiSi2: PBEsol (480 eV, lengths × 0.996) and RPBE (480 eV, lengths × 1.0114). Neighbours are an element's atoms up to 1.25 times as far as its nearest. A segregation energy is a form's energy less that of the guest's lowest form in the perfect crystal, so a negative one means that the interface binds it. Whether the guest would dissolve or precipitate isn't tested.", "known_errors": "In our tests on 6 cases at interfaces, twice the area moved the lowest segregation energy by 0.04 eV on average (8% of the mean size, and at most 0.11 eV), and the change in the work of separation by 0.07 eV on average (8% of the mean size, and at most 0.18 eV). Harder searches on other potentials found a form over 0.05 eV lower, in the bulk or at the interface, in none of 20 random cases, and on the faces in 4 of 20. None of those tests had a compound wire or SiO2. An added guest in a conducting compound has many forms. ", "lab_check": "Too few measurements could be compared to pass or fail our segregation energies at interfaces. Against the only one, a loosely measured enthalpy at Al's interface with Al₂O₃, r²SCAN bound the guest too weakly, by 57% of the measured size.", "clean_interface": {"method": "r²SCAN", "surface_cells_of_wire_and_partner": [4, 9], "angle_between_their_shortest_lattice_vectors_deg": 0.1, "wire_strain_percent": 0, "partner_principal_strains_percent": [2.5, 1.9], "wire_thickness_A": 14.9, "partner_thickness_A": 10.2, "wire_atoms_in_a_full_layer": 12, "wire_atoms_added_at_the_interface": -3, "wires_outer_layers": [{"atoms": 9, "spacing_from_the_partners_first_layer_A": 1.87}], "pairs_across_the_interface": {"Si-Al": {"shortest_A": 2.66, "within_2.78_A": {"pairs_per_nm2": 3.8, "mean_A": 2.71}}, "Si-N": {"shortest_A": 1.8, "within_2.18_A": {"pairs_per_nm2": 7.6, "mean_A": 1.87}}, "Ti-Al": {"shortest_A": 2.87, "within_3.37_A": {"pairs_per_nm2": 10.2, "mean_A": 3.08}}, "Ti-N": {"shortest_A": 2.07, "within_2.77_A": {"pairs_per_nm2": 3.8, "mean_A": 2.09}}}, "work_of_separation_J_m2": 3.41, "parted_face": "The faces keep the interface's own arrangement or number of atoms, so they aren't both perfect.", "work_of_adhesion_against_a_perfect_face_J_m2": 3.21, "work_of_parting_one_layer_within_the_wire_J_m2": 2.77, "found_by": "learned potentials' searches over translations and the number of the wire's formula units, with the lowest forms relaxed in r²SCAN. The orientation and termination were chosen, and the interface was kept sharp."}, "doubts": ["Some of these results are doubtful; see the notes after them."], "in_the_perfect_crystal": [{"form": "interstitial", "r²SCAN": {"nearest_site_of_the_clean_cell_A": 1.68, "guest_to_neighbours_A": {"Si": [2.0, 2.0, 2.03, 2.03], "Ti": [2.49, 2.49, 2.62, 2.62, 3.06]}, "guest_Voronoi_volume_A3": 9.4, "largest_move_of_the_host_A": 0.32, "guest_Bader_charge_e": -2.35}}], "at_the_interface": [{"form": "interstitial, 1.8 Å from the plane", "such_places_per_nm2": 1.27, "r²SCAN": {"nearest_site_of_the_clean_cell_A": 1.74, "guest_to_neighbours_A": {"Si": [2.04, 2.04, 2.05, 2.21], "Ti": [2.27, 2.52, 2.79]}, "guest_Voronoi_volume_A3": 11.2, "largest_move_of_the_host_A": 0.33, "guest_Bader_charge_e": -2.12, "segregation_energy_eV": -1.11}}, {"form": "interstitial, 1.7 Å from the plane", "such_places_per_nm2": 1.27, "r²SCAN": {"nearest_site_of_the_clean_cell_A": 1.78, "guest_to_neighbours_A": {"Si": [1.98, 2.09, 2.11, 2.13], "Ti": [2.25, 2.35]}, "guest_Voronoi_volume_A3": 10.4, "largest_move_of_the_host_A": 0.25, "guest_Bader_charge_e": -2.1, "segregation_energy_eV": -0.83}}, {"form": "interstitial, 1.4 Å from the plane", "such_places_per_nm2": 1.27, "r²SCAN": {"nearest_site_of_the_clean_cell_A": 1.97, "guest_to_neighbours_A": {"Si": [2.05, 2.08, 2.08, 2.09], "Ti": [2.29, 2.84]}, "guest_Voronoi_volume_A3": 10.9, "largest_move_of_the_host_A": 0.22, "guest_Bader_charge_e": -1.89, "segregation_energy_eV": -0.77}}, {"form": "interstitial, 1.8 Å from the plane", "such_places_per_nm2": 1.27, "r²SCAN": {"nearest_site_of_the_clean_cell_A": 1.8, "guest_to_neighbours_A": {"Si": [2.06, 2.06, 2.1, 2.11], "Ti": [2.35, 2.41, 2.91]}, "guest_Voronoi_volume_A3": 11.2, "largest_move_of_the_host_A": 1.08, "guest_Bader_charge_e": -2.08, "segregation_energy_eV": -0.52}}, {"form": "interstitial, 1.9 Å from the plane", "such_places_per_nm2": 1.27, "r²SCAN": {"nearest_site_of_the_clean_cell_A": 1.5, "guest_to_neighbours_A": {"Si": [1.96, 2.04, 2.08], "Ti": [2.28, 2.43, 2.71]}, "guest_Voronoi_volume_A3": 11.7, "largest_move_of_the_host_A": 0.46, "guest_Bader_charge_e": -2.1, "segregation_energy_eV": -0.42}}, {"form": "interstitial, 1.9 Å from the plane", "such_places_per_nm2": 1.27, "r²SCAN": {"nearest_site_of_the_clean_cell_A": 1.79, "guest_to_neighbours_A": {"Si": [2.0, 2.05, 2.06, 2.17], "Ti": [2.29, 2.53, 2.63]}, "guest_Voronoi_volume_A3": 10.9, "largest_move_of_the_host_A": 0.25, "guest_Bader_charge_e": -2.06, "segregation_energy_eV": -0.36}}], "lowest_form": {"segregation_energy_eV": {"r²SCAN": -1.11, "PBEsol": -1.07, "RPBE": -1.01}, "agreement": "The methods agree on the sign. In r²SCAN, PBEsol and RPBE the interface binds the guest. They span 0.10 eV, or 9% of the largest."}, "cohesion": {"method": "The cell is parted between its two materials by 13 Å of vacuum, with a dipole correction, and relaxed. The change in the work of separation is the guest's energy on the faces less that in its lowest form at the interface (Rice and Wang's measure), so a positive one strengthens it and a negative one embrittles it. This is ideal brittle parting, with no plasticity, and it matters only as far as the guest gathers there. r²SCAN relaxed 11 of the potential's forms on the faces. The two materials stay joined at the cell's second interface.", "lab_check": "This sort missed its lab check, of the sign of a guest's effect on adhesion. With the guest in the lowest form that counted on either face, r²SCAN (in some cases r²SCAN+rVV10) had the right sign in 12 of 13 cases where it lowers a measured adhesion, and in 6 of 11 where it raises one (3 of 11 before we found values on oxides' faces unsound, and stopped counting them). With the guest kept on the wire's face those were 9 of 13 and 9 of 11. Most of the measurements are loose, and a bare face can be far more reactive than a real one.", "doubts": ["Some of these results are doubtful; see the notes after them."], "with_the_guest_on_the_face_of_the_wire": {"form": "added, 1.7 Å beneath the outermost plane of the face of TiSi2", "r²SCAN": {"guest_to_neighbours_A": {"Si": [2.05, 2.06, 2.08, 2.11], "Ti": [2.26, 2.44]}, "guest_Voronoi_volume_A3": 12.0, "largest_move_of_the_host_A": 1.51, "guest_Bader_charge_e": -2.04, "change_in_work_function_eV": 0.19, "segregation_energy_eV": -1.2}, "change_in_work_of_separation_eV_per_guest": {"r²SCAN": -0.08, "PBEsol": -0.03, "RPBE": -0.17}, "at_this_coverage": {"r²SCAN": {"J_m2": -0.02, "percent_of_the_clean_work": -0.5}}, "agreement": "In r²SCAN and RPBE it lowers the work of this parting, which isn't the easiest. In PBEsol the value is within 0.05 eV of zero. They span 0.14 eV, or 82% of the largest."}, "with_the_guest_on_the_face_of_the_other_material": {"form": "added, 0.4 Å beyond the outermost plane of the face of AlN", "r²SCAN": {"guest_to_neighbours_A": {"N": [1.48, 1.55, 1.55]}, "largest_move_of_the_host_A": 0.49, "guest_Bader_charge_e": 2.14, "change_in_work_function_eV": 0.26, "segregation_energy_eV": -3.84}, "change_in_work_of_separation_eV_per_guest": {"r²SCAN": -2.73, "PBEsol": -3.3, "RPBE": -2.77}, "at_this_coverage": {"r²SCAN": {"J_m2": -0.56, "percent_of_the_clean_work": -16.3}}, "agreement": "The methods agree on the sign. In r²SCAN, PBEsol and RPBE it lowers the work of separation of the interface. They span 0.57 eV, or 17% of the largest."}, "notes_on_the_results": {"doubts": ["In r²SCAN, PBEsol and RPBE, on the faces, the cell without the guest is magnetic, and the guest can change its moments.", "In r²SCAN, on the faces, the final single point has forces of up to 0.32 eV/Å, so the form may lie somewhat lower.", "The clean TiSi2 parts more easily within itself, so this isn't where the joint would break, and its own atoms may also gain by staying on the other face.", "So its faces are metastable, and the value of a guest that disturbs them is unsure by up to about 0.4 eV."]}}, "structure": {"about": "The lowest form at the interface, relaxed in r²SCAN, in Å, from the guest outwards. The interface is normal to z.", "cell": [[9.515, 0.0, 0.0], [4.715, 8.265, 0.0], [0.858, 1.584, 25.104]], "atoms": "B 0.00 0.00 0.00; Si -1.72 0.39 1.02; Si 1.22 0.91 -1.36; Si -1.14 -0.91 -1.44; Si 2.05 0.06 0.83; Ti -0.51 -2.08 0.74; Ti -1.14 1.97 -1.08; Ti 1.33 -2.13 -1.22; N 1.68 0.61 2.61; N -1.50 0.70 2.80; Al 0.10 -0.27 3.24; N 0.05 -2.10 2.75; Si -2.99 -1.69 1.15; Si 0.05 1.35 -3.42; Si 0.13 -1.47 -3.42; Si 1.31 3.34 -1.05; Si -3.46 0.57 -1.39; Si -0.21 3.77 0.81; Si -1.05 -3.50 -1.33; Si 3.70 -0.72 -1.32; Ti -2.28 -0.08 -3.47; Ti 3.52 -2.09 0.78; Ti 2.44 -0.05 -3.41; Ti 3.56 1.93 -1.21; N 0.09 3.41 2.62; Al 1.65 2.45 3.16; Ti -3.51 -2.20 -1.25; Al -1.51 2.53 3.23; Al -3.12 -0.20 3.36; Al 3.29 -0.27 3.25; Al 1.67 -2.97 3.24; Al -1.50 -3.02 3.30; N -3.11 -2.07 2.92; N 3.30 -2.11 2.84; Si -2.31 2.66 -3.36; Ti 4.87 0.34 0.74; Si 2.41 2.65 -3.40; Si 3.38 3.54 0.78; Si -2.23 -2.83 -3.42; Si 2.49 -2.81 -3.41; N 0.09 -0.25 5.15; N 3.23 3.42 2.62; Ti 0.14 -4.25 -3.40; Ti 0.09 -0.08 -5.53; N 4.85 0.71 2.79; N 1.65 2.49 5.08; N -1.52 2.53 5.13; Al -1.49 0.69 5.70; Si -4.68 -1.45 -3.41; Al 1.68 0.67 5.70; Al 0.10 -2.10 5.69; N -3.08 -0.24 5.23; Si 4.86 1.31 -3.44; N 3.25 -0.25 5.16; Si -2.26 1.33 -5.54; Si 0.04 2.68 -5.53; N -1.49 -3.03 5.18; N 1.68 -3.02 5.15; Si -2.31 -1.49 -5.57; Si 2.50 1.33 -5.54; Si 0.13 -2.83 -5.54; Si 2.44 -1.46 -5.54; Al 4.86 2.52 3.20; Al -4.68 -3.04 3.33; Al 0.07 3.41 5.75; Al -3.09 -2.10 5.71; Si 5.95 3.14 -1.21; Al 3.26 -2.10 5.71; Si -5.89 -3.47 -1.39; Ti -4.61 -4.21 -3.38; Ti -4.66 -0.09 -5.56; Ti -2.27 -4.21 -5.55; Al 3.23 3.40 5.70; N 4.84 2.54 5.11; Al 4.83 0.70 5.69; N -4.66 -3.04 5.21; Si -1.14 0.56 -7.63; Si -4.62 -2.82 -5.54; N 6.44 3.46 2.58; N -1.49 0.69 7.59; Si 4.79 2.66 -5.55; N 1.68 0.68 7.59; Si 1.32 -0.75 -7.66; N 0.11 -2.10 7.59; Si 6.86 3.95 0.78; Ti 1.26 2.00 -7.66; Ti -1.08 -2.15 -7.69; Al 0.09 -0.25 8.11; N 0.07 3.41 7.66; Si -1.10 3.41 -7.62; Si -3.43 -0.78 -7.70; N -3.09 -2.10 7.60; Si 3.62 0.61 -7.67; Si 1.27 -3.53 -7.66; N 3.27 -2.10 7.64; Ti -3.48 1.99 -7.65; Al -3.09 -0.24 8.08; Al 1.66 2.49 8.20; Al -1.51 2.49 8.24; Al 3.26 -0.25 8.14; Al -1.49 -3.02 8.11; Al 1.68 -3.00 8.22; N 3.23 3.40 7.59; N 4.83 0.69 7.58; Si -3.50 -3.51 -7.70; Si 3.68 3.41 -7.70; Al 6.42 3.44 5.74; Al 4.82 2.50 8.17; Ti -5.85 -2.12 -7.65; Si 1.23 0.61 -9.78; Ti -7.03 -4.21 -5.52; Si -1.05 -0.74 -9.82; Al -4.66 -3.01 8.22; Ti -1.10 1.99 -9.68; N 0.09 -0.26 9.96; Ti 1.29 -2.13 -9.82; Si -3.51 0.60 -9.78; N -3.10 -0.25 9.95; Si 1.33 3.40 -9.81; Si 3.71 -0.74 -9.80; N -1.49 -3.03 9.97; N 1.66 2.49 10.10; Si -1.14 -3.53 -9.87; N 6.42 3.42 7.65; N 3.26 -0.24 10.04; N -1.52 2.47 10.19; Ti 3.64 1.99 -9.82; Al -1.50 0.55 10.60; Ti -3.46 -2.14 -9.93; N 1.67 -3.00 10.18; Al 1.65 0.63 10.62; Al 0.01 -2.05 10.62; Al -2.99 -2.03 10.60; Al 0.09 3.41 10.76; Al 3.26 -2.04 10.71; N 4.82 2.48 10.06; N -4.65 -3.00 10.17; Al 3.25 3.44 10.63; Al 4.86 0.64 10.58; Si -5.86 -3.53 -9.76; Si -0.01 1.39 -11.88; Si 6.03 3.39 -9.77; Si 0.16 -1.38 -12.02; Ti -2.30 0.00 -11.89; Ti 2.45 -0.04 -11.88; Si -2.24 2.68 -11.77; Si 2.49 -2.94 -11.91; Si 2.38 2.61 -12.02; Ti 0.17 -4.21 -11.94; Si -2.31 -2.77 -12.30; Al 6.37 3.40 10.73; Si 4.99 1.41 -11.90; Si -4.84 -1.40 -12.01; Ti -4.68 -4.20 -11.88"}, "notes_on_the_results": {"doubts": ["The clean interface is only metastable. "]}, "run_times": ["relaxations with the learned potential PET-MAD, which propose the guest's sites, 4 runs (96 to 153 atoms): 104 to 450 s each on 16 vCPUs (AMD EPYC, Intel Xeon).", "r²SCAN relaxation, 12 runs (96 to 154 atoms): 71 to 905 s each on 8 vCPUs (AMD EPYC, Intel Xeon).", "r²SCAN single point, with a search for lower electronic states, in the DFT code, 2 runs (96 to 97 atoms): 318 to 448 s each on 8 vCPUs (AMD EPYC, Intel Xeon).", "PBEsol stresses of the perfect crystal, for its lattice, in the DFT code (6 atoms): 76 s on 16 vCPUs (AMD EPYC).", "PBEsol single point, with a search for lower electronic states, in the DFT code, 2 runs (96 to 97 atoms): 155 to 182 s each on 8 vCPUs (AMD EPYC).", "RPBE stresses of the perfect crystal, for its lattice, in the DFT code (6 atoms): 59 s on 16 vCPUs (AMD EPYC).", "RPBE single point, with a search for lower electronic states, in the DFT code, 2 runs (96 to 97 atoms): 148 to 215 s each on 8 vCPUs (AMD EPYC).", "r²SCAN single point, with a search for lower electronic states, in the DFT code, 7 runs (153 to 154 atoms): 517 to 1,816 s each on 16 vCPUs (AMD EPYC, Intel Xeon).", "PBEsol single point, with a search for lower electronic states, in the DFT code (154 atoms): 438 s on 16 vCPUs (Intel Xeon).", "PBEsol single point, with a search for lower electronic states, in the DFT code, 2 runs (153 atoms): 21 to 70 s each on one H200.", "RPBE single point, with a search for lower electronic states, in the DFT code (154 atoms): 270 s on 16 vCPUs (AMD EPYC).", "RPBE single point, with a search for lower electronic states, in the DFT code, 2 runs (153 atoms): 19 to 52 s each on one H200.", "r²SCAN relaxation (153 atoms): 28 s on one H200.", "r²SCAN relaxation, 10 runs (153 to 154 atoms): 697 to 3,038 s each on 16 vCPUs (AMD EPYC, AMD EPYC 9755, Intel Xeon, Intel Xeon 6975P-C).", "r²SCAN single point, with a search for lower electronic states, in the DFT code (153 atoms): 115 s on one H200.", "r²SCAN relaxation, 9 runs (153 to 154 atoms): 30 to 48 s each on one H100.", "r²SCAN single point, with a search for lower electronic states, in the DFT code, 3 runs (154 atoms): 80 to 150 s each on one H100.", "PBEsol single point, with a search for lower electronic states, in the DFT code, 3 runs (154 atoms): 60 to 97 s each on one H100.", "RPBE single point, with a search for lower electronic states, in the DFT code, 3 runs (154 atoms): 53 to 73 s each on one H100."]}